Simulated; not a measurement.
{"formula": "Sc4CoGa", "space_group": "C2/c", "property": "Bader charges", "method": {"name": "r²SCAN, with Bader's analysis of the density", "program": "our DFT code", "known_error": "In our tests on over 100 crystals, our DFT code's and VASP's mean charges of an element differed by 0.01 e in the median, and by about 0.3 e at most, in perchlorates, where our DFT code's match a calculation with all the electrons."}, "notes": ["Sites are numbered by element in the order of the structure's list, and are given only where an element's atoms differ by 0.05 e or more.", "A Bader charge is not an oxidation state: in a salt it's usually smaller, and in an alloy it also counts how the atoms share the space.", "Our own script averages the atoms' charges, and gives any maximum of the density on a bond between two like atoms of a non-metal or metalloid to those atoms.", "Electrons between the atoms, as in an electride, count as an atom's unless the density has a maximum there.", "The remaining notes are on the crystal's structure and ground state.", "r²SCAN puts the magnetic metals Cr, Fe and Co too low in energy beside many of their compounds, so one that has been made can seem unstable, most of all where that element is among its competing phases."], "caution": "The crystal's structure or ground state is in some doubt; see the notes after the results.", "values": {"mean_charges_e": {"Sc": 1.22, "Co": -2.44, "Ga": -2.42}, "charges_of_unlike_sites_e": {"Sc1": 1.15, "Sc2": 1.28}, "mean_basin_volumes_Å3": {"Sc": 14.9, "Co": 26.0, "Ga": 37.2}}, "structure": {"cell": {"a": 7.876, "b": 11.775, "c": 5.544, "beta": 107.44}, "sites": [["Sc", "8f", 0.1075, 0.1695, 0.0454], ["Sc", "8f", 0.2119, 0.4242, 0.3958], ["Co", "4e", 0, 0.0014, 0.25], ["Ga", "4e", 0, 0.6268, 0.25]], "relaxed_in": "r²SCAN", "starting_structure": "a calculated one from the Alexandria database"}, "ground_state": {"method": "r²SCAN", "program": "our DFT code", "energy_above_hull_meV_per_atom": 82, "magnetic_order": "antiferromagnetic"}, "notes_on_the_results": {"notes": ["The remaining notes are on the crystal's structure and ground state.", "DFT often gives a metal weak moments that the real one lacks, so this one's may not be real."]}, "run_times": {"this_property": ["Our DFT code, r²SCAN single point with Bader charges (24 atoms, 288 k-points, spin-polarised): 21 min on 32 vCPUs (Intel Xeon)."]}}